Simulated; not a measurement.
{"formula": "NpNi4Au", "space_group": "F-43m", "property": "a calculation that gave no result", "of": {"calculation": "a metal's optical spectrum", "settings": {"wavelength": 633, "thickness": 10, "windows": true}}, "method": {"name": "a metal's optical spectrum, for the crystal as relaxed in r²SCAN", "program": "dft"}, "notes": ["The remaining notes are on the crystal's structure and ground state.", "A partly filled 5f shell has several states in r²SCAN, and a calculation can end in one that is up to 0.1 eV per atom above the lowest, with another gap and another ranking of the magnetic orders. In our tests, r²SCAN's volumes for metals with moments on uranium, plutonium or americium ran from 6% too small to 15% too large.", "The ground state's moments on neptunium are the spins alone, without the orbital moments that spin–orbit coupling brings. The real moments on neptunium, and their order, may be quite different, and in many such metals they vanish.", "DFT can miss strong correlation in the 5f bands of neptunium, so the real states at the Fermi level may be quite different.", "r²SCAN can give a metal moments that are too large, or that the real one lacks, and can choose the wrong order."], "caution": "The crystal's structure or ground state is in some doubt; see the notes after the results.", "structure": {"cell": {"a": 6.931}, "sites": [["Np", "4a", 0, 0, 0], ["Ni", "16e", 0.6243, 0.6243, 0.6243], ["Au", "4c", 0.25, 0.25, 0.25]], "relaxed_in": "r²SCAN", "starting_structure": "a calculated one from the Alexandria database"}, "ground_state": {"method": "r²SCAN", "program": "dft", "energy_above_hull_meV_per_atom": 0, "magnetic_order": "antiferromagnetic", "kind_of_order_is_decided_in_this_method": false}, "notes_on_the_results": {"notes": ["It was stopped before it finished.", "The remaining notes are on the crystal's structure and ground state.", "The magnetic order is undecided, since the states that were compared may fill their orbitals differently.", "An earlier run with moments ended about 15 meV per atom below the ground state that is given, in a state of the electrons that the final runs didn't find again. So the crystal's energy is probably too high by about that, and the differences between its magnetic orders are in doubt."]}, "run_times": {"this_calculation": ["r²SCAN single point with independent-particle optics, unfinished (12 atoms, 500 k-points, 116 empty bands, spin-polarised): 5.0 h on 16 vCPUs (Intel Xeon)."]}}